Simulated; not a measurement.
{"formula": "Sr2CuRh3O8", "space_group": "Cm", "property": "magnetic ground state among collinear orders", "method": {"name": "r²SCAN+U (U = 3 eV on Cu)", "program": "dft", "known_error": "It can choose the wrong order, or give one to a crystal that really has none, and on three antiferromagnets of divalent Cu in our tests, r²SCAN with a U made the strongest coupling 1.3 to 1.9 times the measured one. Its competing phases and elements may have used any of our builds. Put on one zero, their energies agreed within 0.13 meV per atom in nine of ten, but about one magnetic run in fifty ended in another state."}, "notes": ["The moments are spins alone, and a site's is that within a sphere whose radius is about 0.4 of its atom's shortest bond. That holds only a third to three quarters of a 4d or 5d ion's spin.", "A label such as Rh2 counts that element's sites, in the structure's order.", "Where Cu is beyond divalent, the gap and the moments can be false: r²SCAN with a U gave both to LaCuO₃, whose films are paramagnetic metals (Wang et al., arXiv:2504.07369, 2025).", "With a U, an order of the d orbitals can distort a crystal far more than it really does."], "caution": "Some of these results are doubtful; see the notes after them.", "values": {"magnetic_order": "antiferromagnetic", "kind_of_order_is_decided_in_this_method": true, "net_moment_μB_per_formula_unit": 0.0, "site_moments_μB": {"Cu": [0.53, -0.53], "Rh2": [0.12, -0.12], "Rh1": [0.33, -0.33], "O6": [0.09, -0.09], "O5": [0.09, -0.09], "O3": [0.12, -0.12]}, "list_of_orders": [{"order": "the ground state's order (spins opposed in none of the Cu–Rh pairs at 3.26 Å, all at 5.09 Å and all at 5.47 Å)", "energy_meV_per_magnetic_atom": -57}, {"order": "spins opposed in all of the Cu–Rh pairs at 3.26 Å, all at 5.09 Å and all at 5.47 Å", "energy_meV_per_magnetic_atom": -49}, {"order": "parallel spins", "energy_meV_per_magnetic_atom": -41}, {"order": "spins opposed in none of the Cu–Rh pairs at 3.26 Å, all at 5.09 Å and none at 5.47 Å (0.4 μB on Cu)", "energy_meV_per_magnetic_atom": -1.3}, {"order": "parallel spins (0.4 μB on Cu)", "energy_meV_per_magnetic_atom": 0}]}, "structure": {"cell": {"a": 10.514, "b": 6.36, "c": 7.056, "beta": 126.29}, "sites": [["Sr", "2a", 0, 0, 0], ["Sr", "2a", 0.3567, 0, 0.0883], ["Cu", "2a", 0.5451, 0, 0.6684], ["Rh", "2a", 0.0055, 0, 0.495], ["Rh", "4b", 0.2559, 0.2522, 0.5013], ["O", "2a", 0.2468, 0, 0.6779], ["O", "2a", 0.2802, 0, 0.3446], ["O", "2a", 0.7303, 0, 0.6644], ["O", "2a", 0.7654, 0, 0.3237], ["O", "4b", 0.0018, 0.2166, 0.7023], ["O", "4b", 0.022, 0.2158, 0.3065]], "relaxed_in": "r²SCAN+U (U = 3 eV on Cu)", "starting_structure": "a calculated one from the Alexandria database"}, "ground_state": {"method": "r²SCAN+U", "program": "dft", "energy_above_hull_meV_per_atom": 83}, "notes_on_the_results": {"notes": ["By their coarse meshes of k-points, the list's energies can be several meV off.", "The crystal's relaxation began in space group R3m with 14 atoms in the primitive cell, and didn't keep that symmetry.", "Spins are parallel out to 3.34 Å, and opposed in all of the Cu–Rh1 pairs at 4.90 Å and in all at 5.05 Å. The spins form alternating (100) layers, 4.2 Å apart.", "This is the lowest state found from 16 collinear starts. The list's distances and energies, per magnetic atom, are from rougher runs with fewer k-points, on one structure from earlier in the search, far from the final one. With the two compared states relaxed and with the full k-points, this state lies 7.6 meV per magnetic atom below parallel spins. The atoms that count as magnetic here are all of the Cu and 1/3 of the Rh.", "The electrons with a U may settle in several states, and this is the lowest that a search found in this cell. The orbitals with a U have less symmetry than the starting structure, and the atoms were free to follow.", "The crystal has moments on Rh, which has no U, and in our tests on such compounds so narrow a gap in r²SCAN+U was typically a seventh of HSE06's.", "The ground state leaves out spin–orbit coupling, which is strong on Rh, and can change or remove the moments, and with them the order and any gap."]}}